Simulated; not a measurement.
{"material": "amorphous AlPO₄", "nominal_atomic_percent": {"Al": 16.67, "O": 66.67, "P": 16.67}, "how_its_cells_were_made": "The learned potential PET-MAD-S 1.6 cooled 6 melts of about 102 atoms (starting temperature 3200 to 4300 K) at 70 to 94 K/ps, with its pressure corrected to DFT's, to 45% of their starting temperature, and then to 300 K in a few ps. VASP, in r²SCAN+rVV10 without spin, then relaxed each glass's atoms and volume at 0 K. Springs kept the hot anions from pairing. So fast a quench leaves more disorder than a real glass has, and the composition may really crystallise or unmix.", "cells": 6, "density": {"method": "The volume that VASP's r²SCAN+rVV10 gave after the learned potential's quench.", "known_error": "It was 4% from the measured density (root mean square) in 45 oxide glasses and dense films.", "g_per_cm3": 2.49}, "thermal_conductivity": {"method": "Calculated by the harmonic theory of Allen and Feldman, in r²SCAN+rVV10 without spin, by our plane-wave PAW DFT code. That relaxed each cell's atoms again at its volume, to 0.003 eV/Å, and found its force constants by perturbation theory, at 500 eV and Γ. They were interpolated to 4×4×4 wavevectors, with the long-ranged forces of the Born charges. A mode's diffusivity sums its couplings to the others by the heat flux, and we gave that sum's delta function a Gaussian's standard deviation of 1.5 meV, which is four spacings of the lower half of the modes. The modes have Bose–Einstein statistics, and the structure is frozen at every temperature. Anharmonicity, the long free paths of sound waves, any electrons' heat and a film's interfaces are left out.", "known_error": "It usually reads low, and it failed its check on films. For about 55 bulk oxide glasses at room temperature, it gave a median 0.8 of the measured value, and 0.65 to 1.1 for eight in ten. About a quarter of those were measured as diffusivities, which we multiplied by our own heat capacities. For 19 oxide and nitride films the median was 0.8 too, but that range was 0.5 to 1.6, and it predicted the changes between one laboratory's films no better than assuming none. In–Zn and In–Ga–Zn oxides read 0.45 to 0.75, and no oxide of Hf or Zr could be checked. Other temperatures are nearly unchecked, and the cold values can be much lower still, as Si₃N₄'s was at 100 K.", "numerical_tests": "In tests on three to fourteen oxide cells each, other k-points, a higher cutoff or HSE06 moved the value at 300 K by under 2%. Twice the atoms moved Al₂O₃'s by 2%, and SiO₂'s by −1 ± 8%. VASP's force constants, with our own sum, agreed within 3% in two cells.", "at_300_k_w_per_m_k": 0.817, "its_standard_error_over_the_cells": 0.02, "by_cell_at_300_k_w_per_m_k": {"1": 0.785, "2": 0.84, "3": 0.815, "4": 0.873, "5": 0.741, "6": 0.85}, "thermal_diffusivity_at_300_k_mm2_per_s": 0.442, "by_temperature_w_per_m_k": {"100 K": 0.422, "150 K": 0.574, "200 K": 0.681, "250 K": 0.759, "300 K": 0.817, "400 K": 0.898, "500 K": 0.949, "600 K": 0.983}}, "minimum_thermal_conductivity": {"method": "Cahill and Pohl's formula, for comparison, with the speeds of sound from Voigt's averages of VASP's r²SCAN+rVV10 elastic constants. For those a learned potential proposed how the ions follow a strain.", "known_error": "For about 75 oxides and nitrides, the value at 300 K was a median 1.0 times the measured one, and 0.7 to 1.6 for eight in ten. Such cells' Young's moduli average about a fifth under the measured ones, so the speeds are probably a tenth low.", "longitudinal_and_transverse_speeds_km_per_s": [5.84, 3.42], "at_300_k_w_per_m_k": 1.1, "at_high_temperature_w_per_m_k": 1.2}, "thermodynamics": {"method": "Our harmonic sums over the same r²SCAN+rVV10 modes of our DFT code, at constant volume.", "known_error": "They weren't checked against measurements. They leave out anharmonicity, expansion, the glass transition and the configurational entropy.", "heat_capacity_j_per_g_k": {"100 K": 0.267, "150 K": 0.417, "200 K": 0.546, "250 K": 0.653, "300 K": 0.742, "400 K": 0.876, "500 K": 0.967, "600 K": 1.03}, "vibrational_entropy_at_300_k_j_per_k_and_mole_of_atoms": 14.5, "zero_point_energy_mev_per_atom": 102.0}, "vibrations": {"method": "Our sums over the same harmonic r²SCAN+rVV10 modes and Allen–Feldman diffusivities of our DFT code, with the cells pooled. A participation ratio is 1 where all atoms share a mode's energy equally.", "known_error": "They weren't checked against measurements. In four cells of various glasses, VASP's wavenumbers agreed within about 5 cm⁻¹ (root mean square). So small a cell describes the lowest band poorly, and overstates a localised mode's participation ratio.", "columns": ["per cent of the modes", "their mean diffusivity in mm²/s", "per cent of the conductivity at 300 K", "their mean participation ratio at Γ", "per cent of the infrared intensity at Γ, by the Born charges of every cell"], "by_wavenumber_per_cm": {"0 to 100": [6.3, 0.848, 19.6, 0.49, 0.1], "100 to 200": [12.5, 0.668, 29.9, 0.5, 0.7], "200 to 300": [11.4, 0.477, 18.1, 0.46, 1.9], "300 to 400": [11.9, 0.352, 12.5, 0.41, 5.0], "400 to 500": [11.4, 0.251, 7.5, 0.39, 10.2], "500 to 600": [8.4, 0.272, 5.0, 0.39, 7.3], "600 to 700": [8.1, 0.277, 3.9, 0.36, 6.1], "700 to 800": [7.5, 0.158, 1.7, 0.25, 5.9], "800 to 900": [1.7, 0.059, 0.1, 0.07, 3.3], "900 to 1000": [2.1, 0.073, 0.1, 0.06, 7.8], "1000 to 1100": [5.9, 0.107, 0.4, 0.11, 19.4], "1100 to 1200": [8.4, 0.189, 0.7, 0.19, 21.7], "1200 to 1300": [4.0, 0.29, 0.4, 0.17, 9.4], "1300 to 1400": [0.6, 0.052, 0.0, 0.05, 1.1]}}, "dielectric_response": {"method": "Perturbation theory in r²SCAN+rVV10 by our DFT code, on a shifted 2×2×2 mesh, with the ions' part from the harmonic modes at Γ. One soft mode can dominate that part in a cell, so these are medians over every cell.", "known_error": "These weren't themselves checked against measurements. In 356 oxide cells both constants were a median 2% above those of a method in VASP, whose static constant erred by about 25% against measured oxides. That one was 1.6 to 1.8 times too high for five of nine films with much La or Zr, and only 0.4 to 0.6 of the four highest measured constants, those of Nb₂O₅, SrTa₂O₆, LaLuO₃ and a bismuth borate.", "electronic_dielectric_constant": 2.31, "static_dielectric_constant": 4.8, "mean_born_charges_e": {"Al": 2.83, "O": -1.58, "P": 3.48}}, "run_times": ["r²SCAN+rVV10 relaxation, perturbation theory with a field and Allen–Feldman sums in our DFT code, 6 runs (102 atoms): 425 to 579 s each on 16 vCPUs (AMD EPYC)."]}